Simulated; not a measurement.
{"step": "TaH3* → TaH2* + H*", "face": "TaSi₂(10-12)", "about": "Part of a network of reactions for the thermal atomic layer deposition of TaSi2 on itself. The slab was cut from the crystal at rev-vdW-DF2's lattice (a = 4.800, c = 6.586 Å), and is 7.6 Å thick, with its lowest 52% of atoms held and Si outermost. In rev-vdW-DF2 it had the lowest surface energy of 24 endings of 6 low-index faces that aren't polar, each in its smallest cell, at chemical potentials midway between those of the film's equilibria with its two neighbouring solids. In rev-vdW-DF2's tests of this slab with Cl, CO and an adatom, a finer k-mesh than the energies' moved an energy of adsorption by up to 0.009 eV (0.6%), a wider cell (where the site was the same) by 0.01 eV (0.7%), and more held layers by 0.06 eV (3.8%), where the percentages are of those energies' mean size.", "method": "Plane-wave PAW DFT in our DFT code. rev-vdW-DF2 made the structures and vibrations, from starts that learned potentials proposed, and r²SCAN+rVV10, optB88-vdW and RPBE are single points on those structures. optB88-vdW is close kin to rev-vdW-DF2, so their agreement shows little, and RPBE has no dispersion, so it binds large fragments too weakly. A star marks what is adsorbed. Each fragment is alone in its cell on a clean face, where a film that grows is crowded and rough. Energies are electronic, with no zero-point energy unless they say so. The slab is Ta27Si60, with its lowest 45 atoms held, in a cell of 1.53 nm² by 22.5 Å, with a dipole correction. Its k-mesh is 2×2 shifted for structures and 3×3 shifted for energies, which are extrapolated from a Gaussian smearing of 0.2 eV. Each energy had a search for lower electronic states. rev-vdW-DF2's also tested for a magnet, and the other methods have spin only where it found one. Wavenumbers are with the slab held still, so by the reduced mass the stretch of a bond to one of its atoms is too low, by up to about half where that atom is much the lighter. Reactants and products are each at their lowest found, and apart, from runs that aren't among those timed here. Atoms count as bonded within 1.22 times the sum of their covalent radii plus 0.1 Å, and hollows of different stacking aren't told apart.", "search": "The learned potential PET-MAD began 18 scans and 40 guesses with the bonds half made, and refined the lowest, which it also tried at 24 other places. Another learned potential climbed from 32 copies of the lowest tops. DFT tried 3 of the lowest paths, and a lower one may exist. Moves between sites and conformers are taken to be faster than the step. One calculator jumped between all these structures, which is the likely cause of any warning on its trajectory's energy.", "known_errors": ["Against 15 barriers of small molecules on Ru, Rh, Ir and NiAl, derived from measurements (three are those of functionals that match molecular beams, one of them RPBE), the mean absolute error was 0.41 eV (46% of the mean size) in rev-vdW-DF2, 0.50 (55%) in r²SCAN+rVV10, 0.35 (39%) in optB88-vdW and 0.16 (18%) in RPBE. On average rev-vdW-DF2 put the 7 from the gas 0.56 eV (77%) too low, the 5 splittings on the surface 0.29 eV (31%) too low and the 3 recombinations 0.28 eV (22%) too high. In rev-vdW-DF2, 29 differences between them of over 0.2 eV (0.87 on average) were 58% off, and 86% had the right sign. So rev-vdW-DF2 missed our pass mark (0.2 eV and 25%, with differences under 50% off and 85% right in sign). RPBE met it. Trends between faces are barely tested. No measured case had a halogen, a precursor or a large ligand, or was on Mo or a silicide.", "In all 26 whole reactions that were checked against tabulated enthalpies (of metal halides, carbonyls and RuO₄), all four methods put the way from the gaseous precursor to the film too far uphill, by a mean 1.6 to 1.9 eV a molecule (47% to 57% of the mean size). Their spread doesn't show this error, and how it's shared among the steps is unknown.", "A random 162 steps were searched again on PET-MAD alone, about three times as hard and from another seed. In rev-vdW-DF2 its top was over 0.1 eV lower (about 14% of a typical barrier) in 24, and that much higher in 11. Only 10 of the lower ones were converged saddles that lead to the products, and those were at most 0.5 eV lower.", "As a test of the program alone, VASP made r²SCAN+rVV10 single points on the same structures for 1099 steps of smaller fragments without spin. Its barriers differed from our DFT code's by a mean 0.004 eV (0.6% of their mean size), and by at most 0.03."], "outcome": "The top is a saddle that was converged on DFT's forces, with a negative curvature along its mode. DFT relaxations from its two sides gave the structures before and after it. Those could stop at 0.05 eV/Å, so either may be a shelf and no true minimum.", "top_above_the_reactants_eV": {"rev-vdW-DF2": 0.39, "r²SCAN+rVV10": 0.35, "optB88-vdW": 0.43, "RPBE": 0.15, "range": "0.28 eV, 85% of their mean size (0.08 eV without RPBE)"}, "reaction_energy_eV": {"rev-vdW-DF2": -0.09, "r²SCAN+rVV10": -0.17, "optB88-vdW": -0.05, "RPBE": -0.05, "range": "0.12 eV, of values near zero (0.12 eV without RPBE)", "signs": "agree"}, "rates": {"about": "By transition-state theory, at kT/h over the highest in free energy of the top and the two sides, with no tunnelling, diffusion or count of equivalent paths. Where two fragments meet, a constant is per site, and is to be multiplied by both coverages. The adsorbate's atoms vibrate harmonically on a rigid slab, with imaginary modes and those under 50 cm⁻¹ raised to that, which understates the entropy of what is loosely bound.", "°C": [200, 300, 400], "forward": {"rev-vdW-DF2_zero_point_change_to_the_top_eV": -0.02, "rev-vdW-DF2_prefactor_over_the_top_at_300_°C_per_s": "8.5e+12", "log10_rate_constant_per_s": {"rev-vdW-DF2": [8.9, 9.7, 10.2], "r²SCAN+rVV10": [9.3, 10.0, 10.5], "optB88-vdW": [8.5, 9.3, 9.9], "RPBE": [11.5, 11.8, 12.0], "range": [3.0, 2.5, 2.1], "range_without_RPBE": [0.8, 0.7, 0.6]}}, "backward": {"rev-vdW-DF2_zero_point_change_to_the_top_eV": -0.06, "rev-vdW-DF2_prefactor_over_the_top_at_300_°C_per_s": "1.8e+13", "log10_rate_constant_per_s": {"rev-vdW-DF2": [8.6, 9.5, 10.1], "r²SCAN+rVV10": [8.2, 9.1, 9.8], "optB88-vdW": [8.6, 9.5, 10.1], "RPBE": [11.6, 12.0, 12.2], "range": [3.4, 2.9, 2.4], "range_without_RPBE": [0.4, 0.4, 0.3]}}}, "in_rev-vdW-DF2": {"apart": {"TaH3*": "Ta to 3 Si and 3 Ta; H to 2 Ta; H to 1 Ta", "TaH2*": "Ta to 3 Si and 3 Ta; H to 1 Ta (×2)", "H*": "H to 1 Si and 1 Ta"}, "along_the_path": {"before": {"eV_against_the_top_on_the_structures_mesh": -0.04, "parting_Ta1–H2_Å": 2.06, "bonded": "Ta to 5 Si and 2 Ta; H to 1 Si; H to 1 Ta"}, "top": {"eV_against_the_top_on_the_structures_mesh": 0.0, "parting_Ta1–H2_Å": 2.52, "bonded": "Ta to 5 Si and 2 Ta; H to 1 Si; H to 1 Ta"}, "after": {"eV_against_the_top_on_the_structures_mesh": -0.04, "parting_Ta1–H2_Å": 3.14, "bonded": "Ta to 5 Si and 2 Ta; H to 1 Si; H to 1 Ta"}}, "at_the_top": {"bonds_to_the_slab_Å": {"Ta1–Si(s)": [2.54, 2.57, 2.68, 2.75, 2.76], "Ta1–Ta(s)": [2.88, 3.3], "H2–Si(s)": [1.56], "H3–Ta(s)": [1.9]}, "own_bonds_Å": {"Ta1–H3": 1.95, "Ta1–H4": 1.81}, "bader_charge_e": -0.32, "bader_charges_e": {"Ta1": 1.16, "H2": -0.6, "H3": -0.42, "H4": -0.45}, "work_function_eV": {"clean": 4.94, "with_it": 5.1}, "d_band_centre_of_the_bonded_atoms_when_clean_eV": 0.62, "largest_move_of_a_slab_atom_Å": 0.39, "wavenumbers_cm-1": "232i 105 138 153 339 392 593 645 1134 1358 1706 1756", "structure_Å": "Ta1 0.00 0.00 0.89; H2 -0.10 -2.41 1.60; H3 -1.82 -0.64 1.15; H4 -0.18 0.16 2.68; Si(s) 0.03 0.22 -1.67; Ta(s) 0.80 2.74 -0.77; Ta(s) -2.30 -0.72 -0.68; Si(s) 1.81 -1.39 -0.66; Si(s) 2.46 0.92 0.04; Si(s) -0.41 -2.52 0.07; Si(s) -1.58 1.81 0.07"}}, "doubts": ["Some of these results are doubtful; see the notes after them."], "notes_on_the_results": {"doubts": ["TaH3* moves an atom of the slab by 1.37 Å, so it doesn't simply lie on the face as that was cut.", "TaH2* moves an atom of the slab by 1.26 Å, so it doesn't simply lie on the face as that was cut."]}, "run_times": ["a search for a fragment's poses with the learned potential PET-MAD (91 atoms): 180 s on 16 vCPUs (AMD EPYC).", "a search for a step's saddles with the learned potential PET-MAD (91 atoms): 1,692 s on 16 vCPUs (Intel Xeon).", "rev-vdW-DF2 search for a saddle and its ends in our DFT code, with the learned potential PET-MAD choosing the steps, 2 runs (91 atoms): 333 to 1,323 s each on 16 vCPUs (AMD EPYC, Intel Xeon).", "rev-vdW-DF2 relaxation of a slab in our DFT code (87 atoms): 36 s on 16 vCPUs (AMD EPYC).", "rev-vdW-DF2 single point on a slab in our DFT code, with a search for lower electronic states, 3 runs (87 to 91 atoms): 24 to 292 s each on 16 vCPUs (AMD EPYC).", "r²SCAN+rVV10 single point on a slab in our DFT code, with a search for lower electronic states, 2 runs (87 to 91 atoms): 109 to 255 s each on 16 vCPUs (AMD EPYC, Intel Xeon).", "optB88-vdW single point on a slab in our DFT code, with a search for lower electronic states, 2 runs (87 to 91 atoms): 45 to 153 s each on 16 vCPUs (AMD EPYC, Intel Xeon).", "RPBE single point on a slab in our DFT code, with a search for lower electronic states, 2 runs (87 to 91 atoms): 39 to 71 s each on 16 vCPUs (AMD EPYC, Intel Xeon).", "searches for saddles and their ends with a learned potential, and not DFT (91 atoms): 15 s on one shared H100.", "rev-vdW-DF2 force constants of an adsorbate by finite differences in our DFT code (91 atoms): 372 s on 16 vCPUs (AMD EPYC)."]}